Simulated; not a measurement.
{"formula": "Ca3InP3", "space_group": "Pnma", "property": "point defect", "of": {"defect": "P vacancy", "site": ["P", "4c", 0.2526, 0.25, 0.6287]}, "method": {"name": "r²SCAN supercell at one k-point, searched from several starting structures in PBEsol, corrected for its size, and set against HSE06's band edges", "program": "VASP 6.6.1, with our DFT code for the band edges and the permittivity, and pydefect 0.10.1 for the correction", "known_error": "Seven anion vacancies' levels were 0.6 eV from measured ones on average; formation energies were 0.5 eV off for Schottky and Frenkel pairs, nearly all in halides, and a like calculation of neutral oxygen vacancies was 0.8 eV off."}, "notes": ["The remaining notes are on the crystal's structure and ground state.", "The gap in r²SCAN is typically 20 to 30% too narrow, by our tests."], "caution": "Some of these results are doubtful; see the notes after them.", "values": {"host_band_gap_eV": 1.68, "stable_charges": [3, 1, 0], "further_charges_may_be_stable": true, "transition_levels": [{"charges": "+3/+1", "above_valence_band_eV": 0.15, "below_conduction_band_eV": 1.52}, {"charges": "+1/0", "above_valence_band_eV": 1.63, "below_conduction_band_eV": 0.05}], "formation_energy_with_fermi_level_at_valence_band_top_eV": {"+3": -0.07, "+2": 0.21, "+1": 0.24, "0": 1.87, "-1": 4.04}, "formation_energy_with_fermi_level_in_mid_gap_eV": 1.08, "growth_for_these_energies": {"favours_the_defect": "most", "chemical_potentials_from_elements_at_0_K_eV": {"P": -1.17}, "in_equilibrium_with": ["solid Ca₁₁InP₉ (structure by analogy)", "solid CaIn₂ from the Materials Project"]}, "opposite_growth": {"chemical_potentials_from_elements_at_0_K_eV": {"P": -0.55}, "in_equilibrium_with": ["solid Ca₃In₂P₄ (structure by analogy)", "solid CaP from the Materials Project"], "adds_to_formation_energy_eV": 0.62}, "unpaired_electrons": {"+3": 0, "+1": 0, "0": 1}, "capture_of_a_carrier": {"charge_before": 3, "captures": "electron", "zero_phonon_line_eV": 1.4, "relaxation_energy_eV": 0.49, "mean_phonon_energy_meV": 19, "huang_rhys_factor": null, "classical_barrier_to_nonradiative_capture_eV": 0.42, "emission_peak_if_radiative_eV": 0.91, "emission_width_at_300_K_eV": 0.38}}, "structure": {"cell": {"a": 12.064, "b": 4.145, "c": 13.512}, "sites": [["Ca", "4c", 0.0665, 0.25, 0.1016], ["Ca", "4c", 0.2698, 0.25, 0.2896], ["Ca", "4c", 0.3471, 0.25, 0.0053], ["In", "4c", 0.0508, 0.25, 0.7], ["P", "4c", 0.0511, 0.25, 0.367], ["P", "4c", 0.1028, 0.25, 0.8865], ["P", "4c", 0.2526, 0.25, 0.6287]], "relaxed_in": "r²SCAN", "starting_structure": "a calculated one from the Materials Project"}, "ground_state": {"method": "r²SCAN", "program": "our DFT code", "energy_above_hull_meV_per_atom": 0, "magnetic_order": "none"}, "notes_on_the_results": {"notes": ["Charges from +3 to −1 were calculated, in a supercell of 84 atoms whose images lie 12.1 Å apart. There, at one mean-value k-point, away from Γ, VASP relaxed 13 defect structures with PBEsol, and then, with r²SCAN, the best at each charge that the defect held. A relaxation stops, often at its first step in the second functional, once it is predicted to gain under 4 meV more in the first or 8 meV in the second, and that gain is counted. One that runs out of steps may have up to 50 meV left. The size correction (after Kumagai and Oba) uses a static permittivity of 16 to 22 by axis. Of three sites it is on the one that is lowest at a charge of +3, by 0.49 and 0.80 eV in PBEsol. Its other charges were started only there, and on another site its levels may differ.", "Aligned by the mean electrostatic potential, HSE06's valence-band top lies 0.25 eV below r²SCAN's, and its conduction-band bottom 0.11 eV above r²SCAN's, whose gap is 1.31 eV with the supercell's settings. Unless it is said below, a deep level stays put while those edges move, so its depth changes by that edge's shift.", "The level (+3/+1) takes more than one electron at once (negative U), and there the charge +2 lies 0.12 eV higher.", "At a charge of +3, one In atom nearby moves 1.1 Å away from the site, and then has 4 P at 2.52 to 2.96 Å. At a charge of +1, its nearest In (at first 2.62 Å away) moves about 0.45 Å inwards, and its 6 nearest Ca (at first 2.92 to 3.03 Å away) move about 0.15 Å outwards. At a charge of 0, with one unpaired electron and 46% of the atoms' spin on one In, four Ca and one P, its nearest In (at first 2.62 Å away) moves about 0.4 Å inwards, and its 6 nearest Ca (at first 2.92 to 3.03 Å away) move about 0.1 Å outwards.", "At a charge of +3 the defect can capture an electron from the conduction-band bottom, which frees 1.40 eV. The atoms then move, by 12.3 amu^½ Å in mass-weighted distance, and give 0.49 eV to phonons, so the emission peaks at 0.91 eV. Of that relaxation, 0.07 eV is the correction for the cell's size, mostly for the ions' polarisation beyond it. The motion and its forces are only those within the cell. By the forces that set off that motion, the phonons' mean energy is 19 meV, and so the Huang–Rhys factor is 25. That makes the band 0.23 eV wide at half its height in the cold, and 0.38 eV at 300 K. The two states' parabolas cross 0.42 eV up, which is the classical barrier to capture without light. Any error in HSE06's gap passes into these energies. This capture is at the level (+3/+2), 0.28 eV above the valence-band top and 1.40 eV below the conduction-band bottom. That isn't among the levels above, since the state at a charge of +2 misses being stable by 0.12 eV where it comes nearest. In that state, with one unpaired electron and 46% of the atoms' spin on one In and one P, its nearest In (at first 2.62 Å away) moves by under 0.05 Å on average, and its 6 nearest Ca (at first 2.92 to 3.03 Å away) move about 0.2 Å outwards. Stiff modes rule the phonons' mean energy, and far softer ones the atoms' motion, so that Huang–Rhys factor can't be trusted. In our tests in GaN, this method's emission peaks were 0.15 to 0.9 eV too low.", "That near the valence-band top, and at so high a charge, (+3/+1) may not lie in the gap at all, given the error of the correction for the cell's size.", "With the Fermi level at the conduction-band bottom, In on P's site and a distant vacancy of In together cost 1.3 eV less, so there this vacancy may turn into such a pair. A separate search, for the crystal's doping limits or its neutral vacancies, which our DFT code relaxed from a learned potential's guesses, found this defect lower, with a formation energy at the valence-band top of 1.23 eV at a charge of 0, 2.34 eV at −1, 4.20 eV at −2 and 6.29 eV at −3, though perhaps on another site. So a stable charge or a level may be missing or wrong here.", "With the Fermi level less than 0.02 eV above the valence-band top its energy is below zero, so it would form until it had pushed the Fermi level back.", "At a charge of −1, where it isn't stable, the last carriers may be the band's own, which only so small a cell holds near the defect. The level (+3/+1) lies inside r²SCAN's own valence band, and would leave the gap if it moved with that edge to HSE06's. Only the nearest neighbours are listed, so longer bonds may be left out."]}, "run_times": {"this_property": ["Our DFT code, r²SCAN single point (28 atoms, 20 k-points): 23 s on 4 vCPUs (Intel Xeon 6975P-C).", "Our DFT code, HSE06 single point with band energies (28 atoms, 12 k-points, bands at 1 k-point): 2.0 min on 32 vCPUs (Intel Xeon).", "Our DFT code, r²SCAN single point with band energies (28 atoms, 32 k-points, bands at 4 k-points): 13 s on 16 vCPUs (Intel Xeon).", "Our DFT code, r²SCAN DFPT Γ-point phonons, permittivity and Born charges with their ground state (28 atoms, 40 k-points, 176-point k-mesh for the density and further k-points of its own for the field's response): 7.5 min on 16 vCPUs (AMD EPYC).", "pydefect, finite-size charge corrections, 17 runs: 1 to 3 s each on 4 vCPUs, summing to 35 s.", "Its runs, timed or not, include those on the perfect crystal, and any on an element, but not those behind its hull of competing phases."]}}